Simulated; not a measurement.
{"molecule": "CaI", "what": "The cross section and rate for the ionisation of calcium monoiodide by electrons, with its polarisability, in the gas", "formula": "CaI", "about": "Each species is calculated as one molecule in vacuum, in its lowest form found. Molecules are chosen to fill series, and some have never been made.", "series": ["The ions of MI, in the gas", "The ions of CaX, in the gas"], "method": {"structure": "The lowest form found of the neutral, a doublet, from starts that the learned potential OrbMol-v2 proposed. It was relaxed in ωB97X-D3(BJ), in PySCF.", "cross_section": "The binary-encounter-Bethe (BEB) model of Kim and Rudd (Phys. Rev. A 50, 3954), a formula with no fitted constant, on the binding and kinetic energies of Hartree–Fock orbitals from PySCF 2.15.1. Those are in def2-TZVP. The level with the largest share (93%) of the orbital that ωB97X-D3(BJ)'s ion lacks is moved to ωB97M-V's vertical ionisation energy, as is any that lies above that, and the others keep Hartree–Fock's energies, which are often too deep. The rates depend strongly on those levels, so they're rougher than the peak. It's the total over all the ions that a collision gives, but leaves out excitation followed by autoionisation. Orbitals of like energies are listed together. Atoms beyond Ne have that basis uncontracted, and SBKJC core potentials, after Huo and Kim (Chem. Phys. Lett. 319, 576). Ionisation from those cores is left out.", "on_G₀W₀'s_levels": "The same sum, on ωB97X-D3(BJ)'s orbitals in that basis, with their binding energies from PySCF's G₀W₀ (density-fitted, by analytic continuation), and with no level moved. Each estimates a band of the photoelectron spectrum, without spin–orbit coupling, though beyond about 20 eV a real band often breaks up into satellites. Levels that DFT puts deeper than 40 eV only keep DFT's energies, and are marked so. A level's make-up is Löwdin's, in the free atoms' orbitals. Each spin has levels of its own, which only roughly stand for the ion's multiplets.", "dipole_and_polarisability": "ωB97M-V without its VV10 term, in PySCF, with all electrons in x2c-TZVPPall and diffuse functions. The polarisability is the electronic part alone, from the dipole in small static fields."}, "checks_against_measurements": ["On 13 measured peak cross sections of main-group molecules (etchants, CO2 and halides of Si, Ga, Ge and Sn), BEB on Hartree–Fock's levels is off by a mean of 1.54 Å² (20.6%), and it misses the limits that were set beforehand (20% in values, 50% in their differences, and 85% of those with the right sign). Its mean signed error is -9.8%, and its largest is 3.71 Å². Its differences between related molecules are 38% off, and 10 of the 11 that are clearly not zero have the right sign. On those 13, BEB on G₀W₀'s levels is off by 22.7%, and misses the limits too. On 7 more (alcohols, oxides of nitrogen and C2H2), which are too few to judge, the two are off by 12.5% and 20.6%, or 16.1% and 19.5% with a rough value for SiMe4.", "The rates, and the cross sections away from the peak, aren't checked.", "On 240 measured photoelectron bands up to 20 eV, of 50 small closed-shell molecules with no metal (matched in order), G₀W₀ is off by a mean of 0.24 eV (1.6%) and at most 1.0 eV, which passes the limit of 3% that was set beforehand. On 58 measured first bands of closed shells, many with heavy atoms, G₀W₀ is off by a mean of 0.15 eV (1.3%) and at most 0.5 eV, which passes the limit of 3% that was set beforehand. Radicals' aren't checked.", "On 16 measured polarisabilities (of hydrides, halides, three metallocenes and OsO4), ωB97M-V is off by a mean of 0.31 Å³ (3.6%), which passes the limit of 6% that was set beforehand, as do its trends. It had no case like this one, so this counts as unchecked."], "vertical_ionisation_energy_eV": {"ωB97M-V": 5.88, "PBE0-D3(BJ)": 5.97, "r²SCAN-D4": 5.86, "B2GP-PLYP-D3(BJ)": 6.0, "CCSD(T)": 5.99}, "Hartree–Fock_orbitals_[binding_eV,kinetic_eV,electrons]": [[6.1, 3.5, 1, "moved to the ionisation energy"], [9.5, 12.1, 4], [10.3, 12.9, 2], [22.9, 10.0, 2]], "BEB_cross_section_Å²": {"8 eV": 1.31, "10 eV": 2.48, "12 eV": 4.39, "15 eV": 6.69, "20 eV": 8.99, "30 eV": 10.8, "50 eV": 11.0, "70 eV": 10.1, "100 eV": 8.82, "200 eV": 6.01, "500 eV": 3.15, "1000 eV": 1.82}, "its_peak": {"eV": 40, "Å²": 11.2}, "BEB_rate_coefficient_for_Maxwellian_electrons_m³_per_s": {"kT = 2 eV": {"value": 3.2e-15, "with_the_methods'_highest_and_lowest_ionisation_energies": [3e-15, 3.2e-15]}, "kT = 3 eV": {"value": 1.3e-14, "with_the_methods'_highest_and_lowest_ionisation_energies": [1.2e-14, 1.3e-14]}, "kT = 5 eV": {"value": 4.5e-14, "with_the_methods'_highest_and_lowest_ionisation_energies": [4.4e-14, 4.5e-14]}, "kT = 10 eV": {"value": 1.4e-13, "with_the_methods'_highest_and_lowest_ionisation_energies": [1.3e-13, 1.4e-13]}}, "on_G₀W₀'s_levels": {"G₀W₀_levels_[binding_eV,kinetic_eV,electrons,make-up]": [[6.2, 3.8, 1, "80% Ca 4s"], [9.2, 12.3, 4, "98% I 5p"], [10.0, 13.0, 2, "92% I 5p"], [19.7, 10.3, 2, "96% I 5s"]], "BEB_cross_section_Å²": {"8 eV": 0.925, "10 eV": 2.18, "12 eV": 4.22, "15 eV": 6.58, "20 eV": 8.96, "30 eV": 11.0, "50 eV": 11.3, "70 eV": 10.4, "100 eV": 9.05, "200 eV": 6.17, "500 eV": 3.23, "1000 eV": 1.87}, "its_peak": {"eV": 40, "Å²": 11.4}, "BEB_rate_coefficient_for_Maxwellian_electrons_m³_per_s": {"kT = 2 eV": 2.7e-15, "kT = 3 eV": 1.2e-14, "kT = 5 eV": 4.3e-14, "kT = 10 eV": 1.4e-13}, "agreement": "Its first level, at 6.24 eV, is 6% above ωB97M-V's vertical ionisation energy without its spin–orbit shift. Its peak is 2% above that on Hartree–Fock's levels, and its rate at kT = 3 eV is 10% below theirs."}, "in_ωB97M-V": {"dipole_moment_D": 4.37, "mean_polarisability_Å³": 21.7}, "atoms_in_ωB97X-D3(BJ)_Å": "Ca 0.000 0.000 0.000; I -2.273 0.716 1.364", "run_times": ["ωB97X-D3(BJ) relaxations of a neutral species, with its vibrations, and its single points in four functionals and with spin–orbit coupling, and its ions at that structure, its Hartree–Fock orbitals and its dipole in small fields, in PySCF (2 atoms): 82 s on 4 vCPUs (AMD EPYC).", "ωB97X-D3(BJ) single points of a neutral and its cation, with the neutral's Hartree–Fock orbitals and G0W0 levels, in PySCF (2 atoms): 14 s on 4 vCPUs (AMD EPYC)."]}